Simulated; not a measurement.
{"formula": "Hf4C2SeS", "space_group": "P-6m2", "property": "relaxed structure and formation energy", "method": {"name": "r²SCAN", "program": "dft", "known_error": "On compounds other than oxides and halides in our tests, it missed measured formation enthalpies by 0.06 eV per atom and volumes by 1.6% on average. Its competing phases and elements may have used any of our builds. Put on one zero, their energies agreed within 0.13 meV per atom in nine of ten, but about one magnetic run in fifty ended in another state."}, "notes": ["A learned potential took the relaxation's first steps, and DFT finished it. No distortion of lower symmetry was looked for, except any that an order of spins or orbitals brings, so the crystal may be unstable against one.", "The values with spin–orbit coupling rest on a further run, with no atom moved. All the others leave it out.", "The hull is built from a list of measured and predicted phases of these elements, in the same method. Most of those were relaxed by a learned potential and then loosely by DFT, which in a few left the potential's cell as it was.", "In our tests the cohesive energies of 22 transition metals missed by 0.4 eV per atom on average, and a compound carries its elements' errors in proportion.", "The states at the Fermi level are averaged over about 0.1 eV.", "A label such as Hf1 counts that element's sites, in the structure's order.", "Our list of phases has no other structure of this formula, so none was compared."], "structure": {"cell": {"a": 3.406, "c": 12.22}, "sites": [["Hf", "2g", 0, 0, 0.3525], ["Hf", "2h", "1/3", "2/3", 0.1584], ["C", "2i", "2/3", "1/3", 0.2554], ["Se", "1a", 0, 0, 0], ["S", "1d", "1/3", "2/3", 0.5]], "relaxed_in": "r²SCAN", "before_relaxation": {"source": "a calculated one from the Open Quantum Materials Database", "space_group": "P-6m2", "cell": {"a": 3.403, "c": 12.28}, "sites": [["Hf", "2g", 0, 0, 0.353], ["Hf", "2h", "1/3", "2/3", 0.1586], ["C", "2i", "2/3", "1/3", 0.2555], ["Se", "1a", 0, 0, 0], ["S", "1d", "1/3", "2/3", 0.5]]}}, "values": {"formation_energy_eV_per_atom": -1.396, "energy_above_hull_meV_per_atom": 2, "cohesive_energy_eV_per_atom": 7.17, "band_gap_eV": 0.0, "states_at_fermi_level_per_eV_per_atom": 0.14, "unenhanced_sommerfeld_coefficient_mJ_per_K2_per_mol_of_atoms": 0.33, "density_g_per_cm3": 11.48, "volume_Å3_per_atom": 15.35, "magnetic_order": "none", "formation_energy_with_spin_orbit_eV_per_atom": -1.393, "band_gap_with_spin_orbit_eV": 0.0, "states_at_fermi_level_with_spin_orbit_per_eV_per_atom": 0.14, "dimensions_of_bonding": 3, "is_polar": false, "nearest_neighbours_Å": {"Hf–C": 2.3, "Hf–S": 2.67, "Hf–Se": 2.76}, "neighbours": {"Hf1": "3 C at 2.30 Å, 3 S at 2.67 Å and 10 Hf (3 at 3.08, 6 at 3.41 and 1 at 3.61 Å) [HfC₃S₃ octahedron, angles 79 to 96°]", "Hf2": "3 C at 2.30 Å, 3 Se at 2.76 Å and 9 Hf (3 at 3.08 and 6 at 3.41 Å) [HfC₃Se₃ octahedron, angles 76 to 96°]", "C": "6 Hf at 2.30 Å", "Se": "6 Hf at 2.76 Å", "S": "6 Hf at 2.67 Å"}, "lowest_mixture_of_other_formulas": [{"formula": "Hf2CS", "space_group": "P6_3/mmc", "share_of_atoms": 0.5, "formation_energy_eV_per_atom": -1.489, "structure_is_from": "the Materials Project"}, {"formula": "Hf2CSe", "space_group": "P6_3/mmc", "share_of_atoms": 0.5, "formation_energy_eV_per_atom": -1.307, "structure_is_by_analogy": true}], "energy_above_that_mixture_meV_per_atom": 2}, "notes_on_the_results": {"notes": ["Through its 3 C and 3 S, Hf1 shares a face with 1 Hf, edges with 9 Hf, and corners with 9 Hf (Hf–C/S–Hf 137 to 180°). Through its 3 C and 3 Se, Hf2 shares a face with 1 Hf, edges with 9 Hf, and corners with 9 Hf (Hf–C/Se–Hf 138 to 180°).", "The formation energy is relative to hcp Hf, graphite, trigonal Se and orthorhombic S₈.", "No lower state came from starting with parallel spins.", "Its electrons could fill whole bands, but these overlap the next by at least 0.88 eV."]}, "run_times": {"relaxation_and_ground_state": ["The learned potential PET-MAD, first guess at the structure, which DFT may not use (8 atoms): 13 s on 4 vCPUs (AMD EPYC).", "r²SCAN single point, 5 runs (8 atoms): from 9 s (300 k-points, light settings) to 19 s (900 k-points) on 4 vCPUs (AMD EPYC), summing to 70 s.", "r²SCAN relaxation (8 atoms, 363 k-points, 5 steps): 25 s on 4 vCPUs (AMD EPYC).", "r²SCAN relaxation (8 atoms, 900 k-points, 4 steps): 13 s on 16 vCPUs (AMD EPYC).", "r²SCAN single point with band energies (8 atoms, 576 k-points, bands at 180 k-points): 31 s on 4 vCPUs (AMD EPYC).", "r²SCAN single point with density of states (8 atoms, 243 k-points, 1,944-point k-mesh for the density of states): 21 s on 4 vCPUs (AMD EPYC).", "r²SCAN+SOC single point with density of states (8 atoms, 243 k-points, 1,944-point k-mesh for the density of states): 31 s on 16 vCPUs (AMD EPYC).", "Together these used 22 vCPU-minutes."]}}